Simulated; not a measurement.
{"formula": "Cs2Cu3PdF12", "space_group": "R-3m", "property": "magnetic ordering temperature, exchange couplings and magnons", "method": {"name": "r²SCAN+U (U = 3 eV on Cu) fit to collinear orders' energies, with a classical Monte Carlo", "program": "The DFT code and UppASD 6.0.2", "known_error": "Our tests had too few crystals with such spins to give its error."}, "notes": ["These values belong to the calculated collinear order, which may well not be the real one, and another order would have others.", "The couplings are from the energies of collinear orders, with the relaxed crystal held. 11 runs were made, in cells of up to 36 atoms. The k-meshes have 18 to 50 points. The order's distortion, which is averaged out of the structure, is left out of these runs too. It lowers the calculated order, so the model can understate that order's stability and its ordering temperature.", "The Curie–Weiss temperature is much rougher than an ordering temperature, and can have the wrong sign where couplings compete.", "With the same couplings, quantum spins S would have mean-field and Curie–Weiss temperatures (S + 1)/S times as large as these classical ones.", "With a U the couplings and magnons may still be too strong. Classical spins order too low, which can hide that in the temperature.", "The remaining notes are on the crystal's structure and ground state.", "In our tests on five chlorides and bromides, the gap in r²SCAN with a U was up to 1.5 eV too narrow. We have tested no fluoride, whose gap may be several eV too narrow.", "r²SCAN+U can choose the wrong magnetic order, or give one to a crystal that really has none.", "Where Cu is beyond divalent, the gap and the moments can be false: r²SCAN with a U gave both to LaCuO₃, whose films are paramagnetic metals (Wang et al., arXiv:2504.07369, 2025)."], "caution": "Some of these results are doubtful; see the notes after them.", "values": {"neel_temperature_K": null}, "structure": {"cell": {"a": 7.08, "c": 19.836}, "sites": [["Cs", "6c", 0, 0, 0.3883], ["Cu", "9d", 0.5, 0, 0.5], ["Pd", "3a", 0, 0, 0], ["F", "18h", 0.1302, 0.8698, 0.1865], ["F", "18h", 0.1302, 0.8698, 0.9459]], "relaxed_in": "r²SCAN+U (U = 3 eV on Cu)", "starting_structure": "a calculated one from the Alexandria database"}, "ground_state": {"method": "r²SCAN+U", "program": "dft", "energy_above_hull_meV_per_atom": 0, "magnetic_order": "antiferromagnetic"}, "notes_on_the_results": {"notes": ["Without a U, this fit gave KCuF₃ five times its measured temperature, so with spins on Cu none of the figures below is given as a value.", "They are fitted to E = −Σ J e·e over pairs of unit vectors, so a positive J favours parallel spins. There are 5 couplings, out to 7.1 Å, which take in those of longer bonds. Of the couplings, 3 are too small to tell from none, and taken as none. The fit misses the energies by 0.05 meV per spin, where those energies span 21 meV per spin. The spins are Cu 1.0 μB, by the orders' net moments.", "The chief couplings in meV, each with the first atom's number of such neighbours and how their spins lie: Cu–Cu −7.76 (4 at 3.54 Å, 67% opposed), −0.20 (4 at 6.13 Å, 33% opposed).", "All of one atom's couplings add up to: Cu +10.1 meV. In such a sum each counts as positive where it favours this order. In the model, parallel spins lie 21 meV per spin above this order, with the structure held.", "Cooled in UppASD, the model ends in a spiral or canted state, 2.9 meV per spin below this order. That gain is 36.7% of the cooled state's energy. In that state the Cu–Cu pairs at 3.54 Å that are parallel in this order have a mean cosine of −0.50, and the Cu–Cu pairs at 3.54 Å that are opposed in this order have a mean cosine of −0.50.", "In a classical Monte Carlo (UppASD) the cooled state orders at 6.2 K, against 62 K in mean field. That state isn't the collinear order that was calculated. In one direction its order has next to no stiffness, since its layers or chains are hardly coupled or since couplings cancel, and a lone layer or chain of such spins never quite orders. So the Monte Carlo's figure is only an estimate: the temperature at which the order spreads across the finite sample that was simulated, or across one of its layers. Whether and where the real crystal orders would depend on its anisotropy and on quantum fluctuations, which are left out. The Curie–Weiss temperature is −123 K for these classical spins.", "The remaining notes are on the crystal's structure and ground state.", "In its magnetic order, a distortion shifts atoms by up to 0.02 Å, which is averaged out in the structure that is given."]}, "run_times": {"this_property": ["r²SCAN+U single point, 9 runs (36 atoms, spin-polarised): from 21 s (25 k-points) to 45 s (18 k-points) on 16 vCPUs (Intel Xeon), summing to 4.8 min.", "r²SCAN+U single point, 2 runs (18 atoms, 50 k-points, spin-polarised): 26 to 38 s each on 4 vCPUs (Intel Xeon).", "UppASD, classical Heisenberg Monte Carlo temperature scan with the model's ground state (6 spins and 24 couplings per cell, supercells of some thousands of spins): 3.9 min on 16 vCPUs (AMD EPYC).", "Together these used 2.4 vCPU-hours."]}}